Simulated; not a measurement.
{"formula": "Sr8Pd2Ga", "space_group": "Cm", "property": "orbital make-up of the electronic states", "method": {"name": "r²SCAN, with Löwdin's projections of the states", "program": "our DFT code", "known_error": "In our tests on 61 crystals, our DFT code and VASP agreed within 0.05 eV on a centre and 1 point on a share nine times in ten, but another choice of orbitals often changes a share by 10 to 60% of itself, and typically moves a centre by 0.1 eV, or by 0.3 for an early metal's d and 0.7 for a metal's p."}, "notes": ["Our DFT code projects the states on free atoms' orbitals, made orthogonal by Löwdin's method, and our own script averages over energy, so counts and shares are approximate.", "A shell's centre is the mean energy of the middle 80% of its filled states, over all its element's atoms, and its marks are the means around their 10% and 90% points. Its count includes its share of the bonds, so a formally empty shell has one too.", "Energies are from the Fermi level, and states are counted down to −12 eV, or −17 for Ga 4s and Ga 4p. A shell may have gaps between its marks, so its centre is a mean and needn't be a level. Weight in a distant band can pull a mark far out, and the centre too.", "Densities of states are of both spins, and are converged to about 5%, except beside narrow peaks and in dips. Those at the Fermi level are averaged over about 0.1 eV, so beside a steep edge they take in its tail.", "The rest of the states lies in shells that aren't named, such as most elements' outer s, or in no orbital, as between the atoms. Most metals' empty p shells aren't projected on, so their neighbours' counts and shares take in part of that weight.", "The empty d shell of Sr is projected on for the shares, and not for the counts.", "The d shell of Sr is wide enough to take in part of the neighbours' states, so its weight at the Fermi level can be too high.", "The remaining notes are on the crystal's structure and ground state.", "r²SCAN can give a metal moments that are too large, or that the real one lacks, and can choose the wrong order."], "values": {"filled_shells": {"Pd 4d": {"electrons_per_atom": 9.7, "centre_eV": -2.67, "lower_mark_eV": -2.9, "upper_mark_eV": -2.5}, "Ga 4s": {"electrons_per_atom": 1.8, "centre_eV": -5.68, "lower_mark_eV": -6.1, "upper_mark_eV": -3.0}, "Ga 4p": {"electrons_per_atom": 3.4, "centre_eV": -0.96, "lower_mark_eV": -1.9, "upper_mark_eV": -0.2}}, "states_at_the_fermi_level_per_eV_per_atom": 0.54, "mean_states_per_eV_per_atom_in_ranges_from_the_fermi_level": {"−1.5 to 0 eV": 0.63, "−0.3 to 0 eV": 0.76, "0 to 0.3 eV": 0.57, "0 to 1.5 eV": 1.02}, "shares_at_the_fermi_level_percent": {"Sr 4d": 62, "Ga 4p": 14, "Pd 4d": 2, "the rest": 22}, "states_at_the_fermi_level_per_eV_per_atom_of_its_element": {"Sr 4d": 0.45, "Pd 4d": 0.049, "Ga 4s": 0.017, "Ga 4p": 0.85}}, "structure": {"cell": {"a": 9.381, "b": 13.942, "c": 7.014, "beta": 107.1}, "sites": [["Sr", "2a", 0, 0, 0], ["Sr", "2a", 0.2768, 0, 0.6016], ["Sr", "4b", 0.1266, 0.2893, 0.7725], ["Sr", "4b", 0.3426, 0.3666, 0.3831], ["Sr", "4b", 0.4243, 0.1401, 0.1731], ["Pd", "4b", 0.1462, 0.1865, 0.3301], ["Ga", "2a", 0.6383, 0, 0.9992]], "relaxed_in": "r²SCAN", "starting_structure": "a calculated one from the Alexandria database"}, "ground_state": {"method": "r²SCAN", "program": "our DFT code", "energy_above_hull_meV_per_atom": 102, "magnetic_order": "ferromagnetic"}, "notes_on_the_results": {"notes": ["Within 1.5 eV of the Fermi level the density of states, per eV and atom and averaged over about 0.1 eV, is highest (1.42) at +1.45 eV. Within 1.5 eV of the Fermi level it is lowest (0.49) at −0.95 eV."]}, "run_times": {"this_property": ["Our DFT code, r²SCAN single point with density of states, 4 runs (11 atoms, 150 k-points, 810-point k-mesh for the density of states, spin-polarised): 6.5 to 16 min each on 16 vCPUs (Intel Xeon), summing to 44 min.", "Of these, the runs added for the analysis of the shells (methods run: r²SCAN) used 6.0 vCPU-hours.", "Of these, the runs added for the analysis of the Fermi level (methods run: r²SCAN) used 5.7 vCPU-hours.", "A calculation may also rest on runs that weren't added for it."]}}